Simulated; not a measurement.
{"step": "H in the O vacancy → the vacancy + H on a nearby anion, in a cell of charge +1", "site": "a vacancy of O", "place": "6.7 Å into the amorphous InGaZn₄O₇ from interface 1, amorphous InGaZn₄O₇ under amorphous HfO₂", "stack": "amorphous HfO₂ on amorphous InGaZn₄O₇", "series": ["the reactions of one O vacancy (at O86, a vacancy of O) in a stack of amorphous HfO₂ on amorphous InGaZn₄O₇, by the reagent", "the step H in the O vacancy → the vacancy + H on a nearby anion, in a cell of charge +1, at the O vacancy of amorphous InGaZn₄O₇ in a stack of amorphous HfO₂ on amorphous InGaZn₄O₇, by its depth at interface 1, amorphous InGaZn₄O₇ under amorphous HfO₂"], "model": "The clean cell has 263 atoms and is 11.0 × 11.0 Å in the plane. It repeats 14 Å of amorphous InGaZn₄O₇ and 12 Å of amorphous HfO₂, with no vacuum. The periodic stack has 14 Å of amorphous InGaZn₄O₇ and 12 Å of amorphous HfO₂, with two abrupt interfaces and no hydrogen. Both glasses were melted and quenched together, with walls to keep their cations from mixing, on the learned potential NEP89, and then annealed on the learned potential PET-MAD, while a restraint kept the layers from polarising along the normal. This one was chosen from 10 that r²SCAN relaxed, by their energies, gaps, built-in fields and odd coordinations. r²SCAN aged it by keeping whichever of 560 local disturbances lowered it, and relaxed its atoms and its period at a fixed area. It is one model of many possible local structures.", "method": "Plane-wave PAW DFT in our DFT code, with waves that fade out about a cutoff of 510 eV and end at 561, the one k-point (¼, ¼, ¼) and 0.01 eV of Gaussian smearing. A model of springs sketched routes for this step, with its possible partners and the sides from which they meet. A learned potential followed those, and proposed 4 routes. The meta-GGA r²SCAN took a single point at each one's top, and relaxed the ends of the lowest 2, with all atoms free in a fixed lattice. It ran a climbing-image nudged elastic band of five inner images on 1 of them. The screened hybrid HSE06 then relaxed that route's ends and band again. The values in the double range-separated hybrid HISS are single points on HSE06's structures. A charge's periodic images are removed by this study's own solution of Komsa and Pasquarello's model for layered dielectrics. A band edge is the bulk's in the same functional, lined up by the potential in its layer. Every functional's start, top and end were solved with a search for lower electronic states. This is one step at one site of one model, and another mechanism can be lower. The energies have no vibrations, tunnelling or temperature.", "known_errors": "Against 10 measured activation energies of H₂'s reaction with dangling bonds and of the H's loss, with zero-point terms, HSE06 was 0.35 eV off on average (16% of their size). That missed our marks, but beat predicting no change between like cases. The others' mean misses were: HISS 0.36 eV (17%), r²SCAN 0.39 eV (18%). At the Si and Ge of a channel, its barriers counted from H₂ in the gas were on average 0.33 eV too low (21%), and its energies to free an H atom 0.48 eV too high (18%). Some of the measured barriers count from H₂ dissolved in the oxide, which could move that first error by 0.1 eV (6%) either way. Those are all in Si, SiGe, SiC or SiO₂, and no other material's, passivant's or step's energy was checked. In 162 cases drawn at random, a wider search from another seed found a top over 0.1 eV lower in r²SCAN for 11, by up to 1.05 eV (65% of its barrier). In 124 cases, VASP's r²SCAN barrier on the same structures differed by 0.01 eV on average (0.9%).", "notes": ["In r²SCAN another route's end, with the products placed otherwise, lies 0.35 eV under this one's, so the barrier from there is that much higher."], "conventions": "The reaction energy is the end's less the start's. Each is this route's own local minimum, with the reactants or the products side by side, and their lowest form can lie well under it. Atoms keep their numbers in the clean stack, but for added ones and the site's own H, which follow those, and z runs across the layers. Each near atom is given in one periodic image, so a bond may cross the cell's edge. An IAO charge is an atom's charge in our DFT code's intrinsic atomic orbitals. This thin cell's gap is wider than the bulk's, so it can hold a carrier on atoms that it would leave in a thick layer.", "bonds_in_HSE06": {"broken": ["Ga8–H264", "Ga11–H264"], "formed": ["Ga8–Ga11", "O74–H264"]}, "barrier_eV": {"HSE06": 1.03, "HISS": 1.26, "r²SCAN": 1.0}, "reverse_barrier_eV": {"HSE06": 0.57, "HISS": 0.62, "r²SCAN": 0.48}, "reaction_energy_eV": {"HSE06": 0.46, "HISS": 0.64, "r²SCAN": 0.51}, "agreement_of_the_functionals": {"spread_of_the_barrier": "0.26 eV, or 25% of HSE06's barrier", "all_give_the_reaction_energy_one_sign": true}, "paths": {"HSE06": {"distance_along_it_angstrom": [0.0, 0.34, 0.73, 1.14, 1.45, 1.74, 2.07], "uncorrected_energy_eV": [0.0, 0.08, 0.48, 1.02, 0.67, 0.49, 0.45], "lengths_angstrom": {"Ga8–Ga11": [2.98, 2.9, 2.74, 2.64, 2.57, 2.53, 2.51], "Ga8–H264": [1.72, 1.73, 1.78, 1.94, 2.13, 2.27, 2.35], "Ga11–H264": [1.69, 1.69, 1.8, 2.04, 2.26, 2.44, 2.6], "Zn49–H264": [2.47, 2.45, 2.35, 2.23, 2.2, 2.24, 2.25], "O74–H264": [2.57, 2.32, 1.88, 1.36, 1.03, 0.99, 0.98]}}, "r²SCAN": {"distance_along_it_angstrom": [0.0, 0.34, 0.73, 1.15, 1.46, 1.77, 2.07], "uncorrected_energy_eV": [0.0, 0.08, 0.48, 0.99, 0.7, 0.54, 0.51], "lengths_angstrom": {"Ga8–Ga11": [3.0, 2.91, 2.75, 2.64, 2.57, 2.52, 2.51], "Ga8–H264": [1.72, 1.72, 1.78, 1.93, 2.12, 2.26, 2.32], "Ga11–H264": [1.69, 1.69, 1.8, 2.04, 2.27, 2.47, 2.6], "Zn49–H264": [2.45, 2.43, 2.32, 2.22, 2.2, 2.24, 2.24], "O74–H264": [2.57, 2.32, 1.88, 1.36, 1.04, 1.0, 0.99]}}}, "hydrogen's_vibrations_in_r²SCAN": {"moving_atoms_with_all_others_held": ["H264"], "harmonic_modes_per_cm": {"start": [767, 1138, 1595], "top": ["1206i", 1074, 1112], "end": [808, 1015, 3106]}, "zero_point_energy_to_add_eV": {"barrier": {"H": -0.081, "D": -0.058}, "reverse_barrier": {"H": -0.17, "D": -0.12}, "reaction_energy": {"H": 0.089, "D": 0.063}}}, "rates": {"about": "Estimates as (kT/h) exp(−barrier/kT), with any zero-point term above, and with no entropy or tunnelling. They are for atoms that already lie as at that end, so the supply of a reactant isn't in them. A barrier under 0.15 eV has none, nor has a path with no top between its ends, or an end that is held or that lies over a dip. The isotope ratio is from the harmonic partition functions of the modes above. An error of 0.1 eV is a factor of 18 at 125 °C, and of 6 at 400 °C.", "forward at 125 °C": {"log10_per_second": {"HSE06": 0.9, "HISS": -2.0, "r²SCAN": 1.3}, "spread_in_decades": 3.3, "rate_over_that_with_D_for_every_moving_H": 2.1}, "forward at 400 °C": {"log10_per_second": {"HSE06": 6.0, "HISS": 4.3, "r²SCAN": 6.3}, "spread_in_decades": 2.0, "rate_over_that_with_D_for_every_moving_H": 1.7}, "reverse at 125 °C": {"log10_per_second": {"HSE06": 7.9, "HISS": 7.2, "r²SCAN": 9.0}, "spread_in_decades": 1.8, "rate_over_that_with_D_for_every_moving_H": 4.5}, "reverse at 400 °C": {"log10_per_second": {"HSE06": 10.2, "HISS": 9.8, "r²SCAN": 10.8}, "spread_in_decades": 1.0, "rate_over_that_with_D_for_every_moving_H": 2.5}}, "electrons_in_HSE06": {"gap of amorphous InGaZn₄O₇, eV": 2.47, "start": {"iao_charges": {"H264": -0.19, "Ga8": 0.92, "Ga11": 0.88, "Zn49": 1.51, "O74": -1.15}}, "top": {"iao_charges": {"H264": 0.13, "Ga8": 0.74, "Ga11": 0.71, "Zn49": 1.51, "O74": -1.02}, "localised orbitals over the valence edge of amorphous InGaZn₄O₇": [{"eV": 0.23, "spin": "both", "filling": 1.0, "largest_shares": {"H264": 0.17, "O74": 0.15, "Ga8": 0.08, "O89": 0.08}}]}, "end": {"iao_charges": {"H264": 0.33, "Ga8": 0.6, "Ga11": 0.61, "Zn49": 1.51, "O74": -0.91}, "localised orbitals over the valence edge of amorphous InGaZn₄O₇": [{"eV": 0.58, "spin": "both", "filling": 1.0, "largest_shares": {"Ga8": 0.17, "Ga11": 0.15, "O89": 0.09, "H264": 0.09}}]}}, "ends_in_HSE06": {"start": [{"atom": "H264", "bonds_angstrom": {"Ga11": 1.694, "Ga8": 1.719}, "bond_angles_degrees": [122.0]}, {"atom": "Ga8", "bonds_angstrom": {"H264": 1.719, "O89": 1.794, "O106": 1.821, "O221": 1.856}, "bond_angles_degrees": [92.6, 101.5, 101.9, 104.1, 119.5, 131.1]}, {"atom": "Ga11", "bonds_angstrom": {"H264": 1.694, "O76": 1.787, "O98": 1.796, "O143": 1.821}, "bond_angles_degrees": [102.3, 103.2, 107.1, 111.3, 111.6, 121.3]}, {"atom": "Zn49", "bonds_angstrom": {"O74": 1.914, "O123": 1.962, "O102": 1.99, "O100": 2.163}, "bond_angles_degrees": [83.6, 93.5, 93.8, 117.1, 121.7, 136.1]}, {"atom": "O74", "bonds_angstrom": {"Ga10": 1.833, "Zn49": 1.914, "Zn65": 1.926}, "bond_angles_degrees": [107.0, 126.1, 126.9]}], "end": [{"atom": "H264", "bonds_angstrom": {"O74": 0.983}}, {"atom": "Ga8", "bonds_angstrom": {"O89": 1.844, "O106": 1.872, "O221": 1.924, "Ga11": 2.513}, "bond_angles_degrees": [91.4, 92.8, 97.1, 114.1, 119.9, 138.8]}, {"atom": "Ga11", "bonds_angstrom": {"O76": 1.822, "O98": 1.832, "O143": 1.893, "Ga8": 2.513}, "bond_angles_degrees": [89.6, 98.0, 105.1, 106.5, 112.0, 142.3]}, {"atom": "Zn49", "bonds_angstrom": {"O123": 1.935, "O102": 1.947, "O100": 2.05, "O74": 2.093}, "bond_angles_degrees": [88.7, 96.7, 98.9, 110.6, 120.6, 133.9]}, {"atom": "O74", "bonds_angstrom": {"H264": 0.983, "Ga10": 1.981, "Zn49": 2.093, "Zn65": 2.105}, "bond_angles_degrees": [86.2, 97.6, 99.9, 103.1, 123.7, 131.2]}]}, "near_atoms_in_HSE06_angstrom": {"start": {"H264": [0.74, 0.12, 0.4], "O74": [-1.22, -0.86, -0.95], "Ga8": [1.77, 0.89, -0.74], "Ga11": [0.82, 0.46, 2.06], "Zn49": [-0.19, -2.14, 0.03], "Zn65": [-0.35, -0.64, -2.65], "O89": [0.98, 2.48, -0.49], "Ga10": [-2.74, -0.01, -0.39], "O221": [1.76, -0.26, -2.2], "O98": [-0.39, -0.58, 2.88], "O100": [1.65, -2.13, 1.16], "Zn63": [-0.93, 2.5, -1.35], "O76": [0.24, 2.12, 2.41], "O109": [-2.85, -0.26, 1.4], "O215": [-0.54, 1.3, -2.93], "O216": [-2.71, 1.89, -0.64], "O106": [3.41, 0.58, -0.02], "O143": [2.61, 0.29, 2.4], "Ga4": [3.21, -1.05, 1.06], "O123": [-1.14, -3.21, 1.38], "In21": [0.4, -2.53, 2.9], "O102": [0.62, -3.73, -0.85], "O222": [-0.29, -2.4, -3.44], "Zn47": [2.52, -3.84, 0.05], "In19": [-1.05, -5.03, -0.12]}, "top, those over 0.1 Å from the start": {"H264": [0.0, 0.0, 0.0], "O74": [-0.98, -0.63, -0.7], "Ga8": [1.66, 0.81, -0.6], "Ga11": [0.74, 0.43, 1.85], "Zn49": [-0.12, -2.22, 0.1], "O222": [-0.33, -2.37, -3.34]}, "end, those over 0.1 Å from the start": {"H264": [-0.58, -0.08, -0.32], "O74": [-1.15, -0.72, -0.8], "Ga8": [1.61, 0.75, -0.51], "Ga11": [0.77, 0.42, 1.84], "Zn49": [-0.04, -2.22, 0.15], "Ga10": [-2.9, 0.09, -0.35], "O100": [1.71, -2.22, 1.23], "In21": [0.45, -2.5, 3.0]}}, "run_times": ["r²SCAN relaxation in our DFT code (263 atoms): 108 s on 16 vCPUs (AMD EPYC).", "r²SCAN single point with a search for lower states in our DFT code, 4 runs (263 atoms): 173 to 336 s each on 32 vCPUs (AMD EPYC).", "sketches of the reaction's routes from a model of springs: 5 s on 2 vCPUs (AMD EPYC).", "searches for saddles and their ends with a learned potential, and not DFT (263 atoms): 41 s on one shared H100.", "r²SCAN single point in our DFT code, 4 runs (263 atoms): 94 to 109 s each on 16 vCPUs (AMD EPYC, Intel Xeon).", "r²SCAN relaxation of a reaction's end in our DFT code, 4 runs (263 atoms): 235 to 345 s each on 16 vCPUs (AMD EPYC).", "r²SCAN elastic band in our DFT code (263 atoms): 932 s on 32 vCPUs (AMD EPYC).", "HSE06 relaxation in our DFT code (263 atoms): 42 s on one H200.", "HSE06 single point with a search for lower states in our DFT code (263 atoms): 1,211 s on 32 vCPUs (AMD EPYC).", "HSE06 relaxation of a reaction's end in our DFT code, 2 runs (263 atoms): 25 to 30 s each on one H200.", "HSE06 elastic band in our DFT code (263 atoms): 111 s on one H200.", "HSE06 single point with a search for lower states in our DFT code (263 atoms): 60 s on one H200.", "HSE06 single point with a search for lower states in our DFT code, 2 runs (263 atoms): 64 to 70 s each on one H100.", "HISS single point with a search for lower states in our DFT code, 3 runs (263 atoms): 80 to 105 s each on one H200.", "HISS single point with a search for lower states in our DFT code (263 atoms): 1,617 s on 32 vCPUs (AMD EPYC).", "r²SCAN displacements of hydrogen in our DFT code, 3 runs (263 atoms): 330 to 365 s each on 16 vCPUs (AMD EPYC)."]}